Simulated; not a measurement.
{"formula": "Ti4Zn3In", "space_group": "P4/mmm", "property": "a calculation that gave no result", "of": {"calculation": "magnetocrystalline anisotropy", "settings": {"functional": "r2SCAN", "self-consistent": false}}, "method": {"name": "magnetocrystalline anisotropy, for the crystal as relaxed in r²SCAN", "program": "dft"}, "notes": ["The remaining notes are on the crystal's structure and ground state.", "r²SCAN can give a metal moments that are too large, or that the real one lacks, and can choose the wrong order."], "structure": {"cell": {"a": 4.003, "c": 8.163}, "sites": [["Ti", "4i", 0, 0.5, 0.2355], ["Zn", "1a", 0, 0, 0], ["Zn", "1b", 0, 0, 0.5], ["Zn", "1c", 0.5, 0.5, 0], ["In", "1d", 0.5, 0.5, 0.5]], "relaxed_in": "r²SCAN", "starting_structure": "a calculated one from the Alexandria database"}, "ground_state": {"method": "r²SCAN", "program": "dft", "energy_above_hull_meV_per_atom": 0, "magnetic_order": "antiferromagnetic"}, "notes_on_the_results": {"notes": ["The anisotropy is not settled, since the spins' response to spin–orbit coupling could not be solved."]}, "run_times": {"this_calculation": ["r²SCAN single point with force-theorem magnetic anisotropy, stopped by an error (16 atoms, 243 k-points, spin-polarised): 40 s on 16 vCPUs (AMD EPYC)."]}}